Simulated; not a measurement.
{"series": "A molecule parts over two of the surface's atoms (the etchant: HCl; the proton's relay: none; the surface: bare anatase TiO₂(001); the atoms to which its halves are drawn: Ti and O; the earlier steps' gas: HCl)", "what_changes": "the number of earlier steps on that atom", "about": "These values are gathered from the members' own records, and the series may have further members that aren't given here. A pair of members is compared in the methods that have both. The methods disagree on it if two put it in opposite orders, each by more than any stated margin, and it's otherwise too close to tell if one is within that margin. Signs are counted likewise. A percentage is null where the mean size is within the margin. Agreement between methods doesn't show that they're right.", "quantities": [{"quantity": "the largest rise on the whole way from the reactants to the products, any desorption included, in eV", "methods_and_checks": ["Plane-wave PAW DFT on slabs in the DFT code, with no zero-point terms. A learned potential proposed the structures, r²SCAN+rVV10 converged them, and any other method is a single point on those. This sort of step hasn't been checked against measurements. Where 17 saddles from the same search were set against experiments, mostly for small molecules on silicon and metals, r²SCAN+rVV10's energy from the gas was off by 0.38 eV on average (70% of their mean size), and too low in 16. RPBE has no dispersion term, so can put a state that dispersion binds, as it does a large adsorbed molecule, far too high. The methods' agreement is therefore also counted without it."], "members": [{"member": "0", "note": "No saddle was found. Its own record lists a doubt.", "r²SCAN+rVV10": 0.0}, {"member": "1", "note": "The reacting atom loses a halogen on the way, so the path doesn't end in the named product. Its path starts after some of the surface's atoms have changed their bonds, whose barrier wasn't calculated."}, {"member": "2", "note": "Its own record lists a doubt. It counts from a form of the surface 1.37 eV below the prepared one.", "r²SCAN+rVV10": 0.05, "HSE06-D3(BJ)": 0.07, "rev-vdW-DF2": 0.06, "RPBE": 0.24, "ωB97M-V": 0.18}, {"member": "3", "note": "The reacting atom loses a halogen on the way, so the path doesn't end in the named product. Its path starts after some of the surface's atoms have changed their bonds, whose barrier wasn't calculated."}]}, {"quantity": "the reaction energy, in eV", "methods_and_checks": ["Plane-wave PAW DFT on slabs in the DFT code, with no zero-point terms. A learned potential proposed the structures, r²SCAN+rVV10 converged them, and any other method is a single point on those. This sort of step hasn't been checked against measurements. Where 17 saddles from the same search were set against experiments, mostly for small molecules on silicon and metals, r²SCAN+rVV10's energy from the gas was off by 0.38 eV on average (70% of their mean size), and too low in 16. RPBE has no dispersion term, so can put a state that dispersion binds, as it does a large adsorbed molecule, far too high. The methods' agreement is therefore also counted without it."], "members": [{"member": "0", "note": "Its own record lists a doubt. Its path ends as Cl (on 1 Ti) + H (on 1 O), with the surface's Ti91–O100 parted. It's to the lowest product found, which is at another bond or site than the path. The path's own is -2.24 eV in r²SCAN+rVV10. The lowest product also has Ti91–O101 parted, which its energy includes.", "r²SCAN+rVV10": -2.29, "HSE06-D3(BJ)": -2.47, "rev-vdW-DF2": -2.04, "RPBE": -1.72, "ωB97M-V": -2.22}, {"member": "1", "note": "Other bonds changed too, so its value isn't this step's. Its path starts after some of the surface's atoms have changed their bonds, whose barrier wasn't calculated."}, {"member": "2", "note": "Its own record lists a doubt. It counts from a form of the surface 1.37 eV below the prepared one. Its path ends as *TiCl₂–Cl + H (on 1 O).", "r²SCAN+rVV10": -0.81, "HSE06-D3(BJ)": -0.84, "rev-vdW-DF2": -0.63, "RPBE": -0.14, "ωB97M-V": -0.77}, {"member": "3", "note": "Other bonds changed too, so its value isn't this step's. Its path starts after some of the surface's atoms have changed their bonds, whose barrier wasn't calculated."}], "agreement": {"margin": 0.03, "all methods but RPBE": {"on_each_member's_sign": {"agree": 2, "disagree": 0}, "on_each_pair's_order": {"agree": 1, "disagree": 0}}, "all methods": {"on_each_member's_sign": {"agree": 2, "disagree": 0}, "on_each_pair's_order": {"agree": 1, "disagree": 0}}, "HSE06-D3(BJ) against r²SCAN+rVV10": {"on_each_member's_sign": {"agree": 2, "disagree": 0}, "on_each_pair's_order": {"agree": 1, "disagree": 0}, "mean_difference": -0.105, "mean_absolute_difference_as_percent_of_the_mean_size": 6.8, "mean_absolute_difference_in_changes_between_members_as_percent_of_their_mean_size": 10.1}, "rev-vdW-DF2 against r²SCAN+rVV10": {"on_each_member's_sign": {"agree": 2, "disagree": 0}, "on_each_pair's_order": {"agree": 1, "disagree": 0}, "mean_difference": 0.215, "mean_absolute_difference_as_percent_of_the_mean_size": 13.9, "mean_absolute_difference_in_changes_between_members_as_percent_of_their_mean_size": 4.7}, "ωB97M-V against r²SCAN+rVV10": {"on_each_member's_sign": {"agree": 2, "disagree": 0}, "on_each_pair's_order": {"agree": 1, "disagree": 0}, "mean_difference": 0.055, "mean_absolute_difference_as_percent_of_the_mean_size": 3.5, "mean_absolute_difference_in_changes_between_members_as_percent_of_their_mean_size": 2.0}, "RPBE against r²SCAN+rVV10": {"on_each_member's_sign": {"agree": 2, "disagree": 0}, "on_each_pair's_order": {"agree": 1, "disagree": 0}, "mean_difference": 0.62, "mean_absolute_difference_as_percent_of_the_mean_size": 40.0, "mean_absolute_difference_in_changes_between_members_as_percent_of_their_mean_size": 6.8}}}, {"quantity": "the adsorption energy, in eV", "methods_and_checks": ["Plane-wave PAW DFT on slabs in the DFT code, with no zero-point terms. A learned potential proposed the structures, r²SCAN+rVV10 converged them, and any other method is a single point on those. This sort of step hasn't been checked against measurements. Where 17 saddles from the same search were set against experiments, mostly for small molecules on silicon and metals, r²SCAN+rVV10's energy from the gas was off by 0.38 eV on average (70% of their mean size), and too low in 16. RPBE has no dispersion term, so can put a state that dispersion binds, as it does a large adsorbed molecule, far too high. The methods' agreement is therefore also counted without it."], "members": [{"member": "1", "note": "Its own record lists a doubt. Its path starts after some of the surface's atoms have changed their bonds, whose barrier wasn't calculated.", "r²SCAN+rVV10": -0.53, "HSE06-D3(BJ)": -0.54, "rev-vdW-DF2": -0.43, "RPBE": 0.01}, {"member": "2", "note": "Its own record lists a doubt. It counts from a form of the surface 1.37 eV below the prepared one.", "HSE06-D3(BJ)": -0.29, "rev-vdW-DF2": -0.23, "RPBE": 0.14, "ωB97M-V": -0.28}, {"member": "3", "note": "Its own record lists a doubt. Its path starts after some of the surface's atoms have changed their bonds, whose barrier wasn't calculated.", "HSE06-D3(BJ)": -0.54, "rev-vdW-DF2": -0.35, "RPBE": 0.15}]}]}